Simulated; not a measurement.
{"formula": "Sr2Ga3Al4Si", "space_group": "P-4m2", "property": "plasma frequency and Fermi velocity", "method": {"name": "r²SCAN", "program": "The DFT code and BoltzTraP2 26.3.1", "known_error": "In our tests on 28 metals, its plasma frequencies missed the measured ones by 13% in the median and were mostly too high, most of all in the magnets Fe and FeSn, at 1.7 and 2.6 times the measured."}, "notes": ["BoltzTraP2 interpolated the bands from 1560 irreducible k-points. The sums over the Fermi surface are at 300 K, without spin–orbit coupling. The plasma frequency is Drude's, unscreened. All electrons are taken to have one mean free path λ, which isn't calculated. Correlations that make electrons heavier are left out."], "values": {"plasma_frequency_eV": 4.78, "rms_fermi_velocity_1e5_m_per_s": 9.14, "resistivity_times_mean_free_path_1e-16_ohm_m2": 22.1, "lowest_plasma_frequency_eV": 1.73, "highest_plasma_frequency_eV": 5.72, "resistivity_times_mean_free_path_along_best_axis_1e-16_ohm_m2": 15.9, "resistivity_times_mean_free_path_along_worst_axis_1e-16_ohm_m2": 97.0}, "structure": {"cell": {"a": 4.453, "c": 10.645}, "sites": [["Sr", "2g", 0, 0.5, 0.244], ["Ga", "1a", 0, 0, 0], ["Ga", "2g", 0, 0.5, 0.6353], ["Al", "1c", 0.5, 0.5, 0.5], ["Al", "1d", 0, 0, 0.5], ["Al", "2g", 0, 0.5, 0.8752], ["Si", "1b", 0.5, 0.5, 0]], "relaxed_in": "r²SCAN", "starting_structure": "a calculated one from the Alexandria database"}, "ground_state": {"method": "r²SCAN", "program": "dft", "energy_above_hull_meV_per_atom": 57, "magnetic_order": "none"}, "notes_on_the_results": {"notes": ["The plasma frequency is 5.72 eV in the ab plane and 1.73 along c, with a root mean square of 4.78. On their own k-mesh, these sums have 0.22 states per eV and atom at the Fermi level.", "The resistivity times λ is 15.9 × 10⁻¹⁶ Ω m² in the ab plane and 97.0 along c, with a harmonic mean of 22.1."]}, "run_times": {"this_property": ["r²SCAN single point with band energies (10 atoms, 200 k-points, bands at 50 k-points): 20 s on 4 vCPUs (AMD EPYC).", "r²SCAN single point with band energies, 8 runs (10 atoms, 200 k-points): from 9 s (bands at 105 k-points) to 42 s (bands at 1,560 k-points) on 16 vCPUs (AMD EPYC), summing to 2.9 min.", "BoltzTraP2, band interpolation and Boltzmann transport, 5 runs (10 atoms, 6 bands): from 7 s (50 irreducible k-points) to 20 s (1,560 irreducible k-points) on 4 vCPUs (AMD EPYC), summing to 54 s.", "Together these used 51 vCPU-minutes."]}}